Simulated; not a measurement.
{"formula": "CsPaN2", "space_group": "R-3m", "property": "orbital make-up of the electronic states", "method": {"name": "r²SCAN, with Löwdin's projections of the states", "program": "our DFT code", "known_error": "In our tests on 61 crystals, our DFT code and VASP agreed within 0.05 eV on a centre and 1 point on a share nine times in ten, but another choice of orbitals often changes a share by 10 to 60% of itself, and typically moves a centre by 0.1 eV, or by 0.3 for an early metal's d and 0.7 for a metal's p."}, "notes": ["Our DFT code projects the states on free atoms' orbitals, made orthogonal by Löwdin's method, and our own script averages over energy, so counts and shares are approximate.", "A shell's centre is the mean energy of the middle 80% of its filled states, over all its element's atoms, and its marks are the means around their 10% and 90% points. Its count includes its share of the bonds, so a formally empty shell has one too.", "What a shell has below the lowest energy that is counted, as in the 2s bands of N, O and F, is left out, so its count can be short.", "Energies are from the valence-band top, and states are counted down to −12 eV, or −17 for Cs 5p. A shell may have gaps between its marks, so its centre is a mean and needn't be a level. Weight in a distant band can pull a mark far out, and the centre too.", "In reality the 5f states of Pa are much changed by spin–orbit coupling and by correlation, which are left out, so their figures are only a rough guide.", "The shares of the highest filled and the lowest empty state are means over any states that are degenerate with them. Those within 0.3 eV can differ, since a flatter band nearby can outweigh that state.", "The empty d shell of Cs isn't projected on, so the other atoms' shares take in part of that weight.", "The d shell of Pa is wide enough to take in part of the neighbours' states, so its weight in the filled states can be too high.", "These states are calculated without spin–orbit coupling, which would split Cs 5p.", "The remaining notes are on the crystal's structure and ground state.", "Few compounds of Pa have been made, so a missing competing phase is likelier than usual.", "The gap in r²SCAN is typically 20 to 30% too narrow, by our tests.", "With spin–orbit coupling a gap in r²SCAN is usually too narrow, so it needn't be nearer the real one than the gap without."], "caution": "Some of these results are doubtful; see the notes after them.", "structure": {"cell": {"a": 3.626, "c": 21.227}, "sites": [["Cs", "3a", 0, 0, 0], ["Pa", "3b", 0, 0, 0.5], ["N", "6c", 0, 0, 0.2145]], "relaxed_in": "r²SCAN", "starting_structure": "a calculated one from the Alexandria database"}, "values": {"filled_shells": {"Cs 5p": {"electrons_per_atom": 5.9, "centre_eV": -9.41, "lower_mark_eV": -10.8, "upper_mark_eV": -8.7}, "Pa 6d": {"electrons_per_atom": 2.0, "centre_eV": -2.22, "lower_mark_eV": -6.9, "upper_mark_eV": -0.8}, "Pa 5f": {"electrons_per_atom": 1.6, "centre_eV": -0.99, "lower_mark_eV": -4.1, "upper_mark_eV": -0.3}, "N 2p": {"electrons_per_atom": 3.9, "centre_eV": -1.45, "lower_mark_eV": -2.8, "upper_mark_eV": -0.4}}, "shares_within_0.3_eV_of_the_valence_band_top_percent": {"N 2p": 69, "Pa 5f": 20, "Pa 6d": 3, "the rest": 8}, "shares_within_0.3_eV_of_the_conduction_band_bottom_percent": {"Pa 6d": 17, "Pa 5f": 8, "N 2p": 4, "the rest": 71}, "shares_of_the_highest_filled_state_percent": {"N 2p": 73, "Pa 5f": 16, "the rest": 11}, "shares_of_the_lowest_empty_state_percent": {"Pa 6d": 23, "N 2p": 6, "the rest": 71}}, "ground_state": {"method": "r²SCAN", "program": "our DFT code", "energy_above_hull_meV_per_atom": 0, "magnetic_order": "none"}, "notes_on_the_results": {"notes": ["The highest energy at which Cs 5p holds most of the states is −8.27 eV, and the next band begins 4.70 eV above that.", "The rest of the states lies in shells that aren't named, such as most elements' outer s, or in no orbital, as between the atoms. At the conduction-band bottom it is so large that the named shells are a poor description. Most metals' empty p shells aren't projected on, so their neighbours' counts and shares take in part of that weight."]}, "run_times": {"this_property": ["Our DFT code, r²SCAN single point with density of states (4 atoms, 8×8×8 k-mesh, 18×18×18 k-mesh for the density of states): 48 s on 4 vCPUs (Intel Xeon)."]}}